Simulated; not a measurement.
{"material": "La₃In on CdSe(000-1)", "family": "metallic compounds on III–V and II–VI semiconductors", "design": {"semiconductor": "CdSe", "face": "(000-1)", "contact": "La3In"}, "name": "La₃In on CdSe(000-1)", "semiconductor": "CdSe", "semiconductor_face": "(000-1)", "contact": "La3In", "contact_structure": "relaxed from COD 1538828", "contact_space_group": "Pm-3m", "spin": "none, so any magnetic order is left out", "terminating_element": null, "segregated_element": null, "method": "Periodic cells of alternating semiconductor and contact, each with two interfaces and its own orientation of the contact, which takes the strain. The learned potential PET-MAD chose each cell's endings and arrangement. Our DFT code then relaxed all but the semiconductor's middle in r²SCAN (PAW, 480 eV). The potential searched cell 1 twice, on slabs with 6 and with 12 Å of the contact, and the first structure was kept unless the second was over 0.02 J/m² lower by that potential. A barrier joins r²SCAN's Fermi level to the bulk's HSE06 band edges through the electrostatic potential in that middle, with spin–orbit coupling in the valence edge. It is the named face's, and the interface energy is the mean of that face's and the opposite one's. The interface energy is against the bulk semiconductor and the strained contact, whose strain energy is the learned potential's, at the chemical potentials given, which are in the middle of any range that is left free, and against the pure element for any added atoms. That with no reservoir has each cell at the potentials that favour it least, of those that the two crystals allow. A relaxation has settled once its forces are under 0.12 eV/Å and the next step promises under 0.03 eV, or once they are under 0.35 eV/Å and two steps have gained under 0.03 eV.", "check_against_measurements": {"summary": "This method failed its comparison with measurements on such contacts. Against 47 published barriers of cleanly laid contacts on III–V crystals, nearly all pure metals and two on an antimony-covered face, it was 0.30 eV off (root mean square), and 0.19 eV too low on average. The difference between two contacts on one crystal was 0.22 eV off, which is worse than the 0.17 eV of predicting none, though the difference between two semiconductors under one metal did beat that. These compounds, the ordered alloys and interface energies are unchecked. So these values are this method's, and aren't known to be a real contact's.", "properties": {}}, "notes": ["on this polar face the barrier is rough, as the potential's slope in the semiconductor's middle is followed in a straight line to the face", "every interface is clean and at 0 K; the search lets the outer 3 to 4 Å of each crystal mix, which for a reactive metal can take up most or all of the contact, as that may be only 11 Å thick", "the search is short and can miss the lowest arrangement, and the barriers have no image lowering or band bending", "the k-mesh is shifted to leave out the zone's centre, so states at a band's very edge aren't sampled; a negative barrier means that the Fermi level lies in the band, and its size is rough", "VASP supplied the band edges' small steps from the k-mesh to the true extrema, and the spin–orbit shift", "the search could add or remove outer atoms, so the element that meets the contact needn't be the one that usually ends this face", "the comparison with measurements above has no II–VI crystal; in a separate one, electron barriers on ZnS, ZnTe and CdTe were nearly 0.4 eV too low"], "caution": "Some of these results are doubtful; see the notes after them.", "electron_barrier_eV": -0.37, "hole_barrier_eV": 1.79, "hse06_band_gap_eV": 1.41, "interface_energy_J_per_m2": -2.99, "interface_energy_with_no_reservoir_J_per_m2": -2.17, "values_are": "means over the cells", "cells_without_a_result": 0, "barrier_standard_error_eV": 0.36, "barrier_standard_error_is": "from these cells' scatter", "chemical_potentials_against_the_elements_eV": {"Cd": -0.76, "Se": -0.76, "La": -0.26, "In": -0.79}, "cells": [{"contact_face": "(111)", "contact_strains_percent": [4.9, 4.9], "area_angstrom2": 49.1, "formula": "Cd21In3La13Se27", "electron_barrier_eV": -0.02, "hole_barrier_eV": 1.43, "interface_energy_J_per_m2": -3.31, "rough_electron_barrier_at_the_opposite_face_eV": null, "depth_of_the_deepest_atom_whose_bonding_differs_from_the_bulks_angstrom": 4.3, "k_mesh": [4, 4, 1], "largest_force_eV_per_angstrom": 0.055, "relaxation_settled": true, "thickest_mixed_layer_angstrom": 5.1, "contact_atoms": 16, "contact_atoms_over_3.6_angstrom_from_the_semiconductors": 2, "structure_from_the_learned_potential": {"lattice_angstrom": [[6.519, 3.764, 0.0], [-6.519, 3.764, 0.0], [3.131, 1.332, 40.435]], "species": ["In", "La", "La", "Se", "Se", "Se", "La", "La", "La", "Se", "Cd", "Cd", "Cd", "Se", "Se", "Se", "Cd", "Cd", "Cd", "Se", "Se", "Se", "Cd", "Cd", "Cd", "Se", "Se", "Se", "Cd", "Cd", "Cd", "Se", "Se", "Se", "Cd", "Cd", "Cd", "Se", "Se", "Se", "Cd", "Cd", "Cd", "Se", "Se", "Se", "Cd", "Cd", "Cd", "Se", "La", "La", "La", "Se", "Se", "Se", "La", "La", "In", "Se", "In", "La", "La", "La"], "cartesian_positions_angstrom": [[-1.104, 4.669, -16.623], [2.098, 1.212, -15.86], [4.228, 5.11, -15.756], [-4.022, 2.784, -13.828], [-0.144, 1.25, -13.774], [3.284, 3.003, -13.746], [-0.367, 5.729, -13.524], [-2.372, 1.305, -11.669], [2.106, 1.254, -11.666], [-1.593, 4.093, -11.428], [-0.117, 6.956, -10.088], [2.037, 3.74, -9.598], [-2.152, 3.759, -8.704], [2.002, 1.112, -8.54], [-2.139, 1.129, -8.533], [0.072, 4.995, -8.298], [2.173, 1.255, -5.757], [-2.173, 1.255, -5.757], [0.0, 5.018, -5.757], [-2.173, 3.764, -4.877], [0.0, 0.0, -4.877], [2.173, 3.764, -4.877], [-2.173, 3.764, -2.212], [0.0, 0.0, -2.212], [2.173, 3.764, -2.212], [2.173, 1.255, -1.332], [-2.173, 1.255, -1.332], [0.0, 5.018, -1.332], [2.173, 1.255, 1.332], [-2.173, 1.255, 1.332], [0.0, 5.018, 1.332], [-2.173, 3.764, 2.212], [0.0, 0.0, 2.212], [2.173, 3.764, 2.212], [-2.173, 3.764, 4.877], [0.0, 0.0, 4.877], [2.173, 3.764, 4.877], [2.173, 1.255, 5.757], [-2.173, 1.255, 5.757], [0.0, 5.018, 5.757], [2.174, 1.243, 8.394], [-2.169, 1.251, 8.443], [-0.005, 5.018, 8.396], [2.157, 3.752, 9.296], [-2.175, 3.778, 9.306], [0.018, 7.512, 9.303], [1.828, 3.646, 11.936], [-6.11, 3.478, 11.94], [-2.36, 4.217, 11.943], [-2.091, 1.284, 12.548], [-0.005, 2.429, 14.341], [4.261, 2.66, 14.347], [2.302, 6.162, 14.382], [-0.068, 5.034, 15.886], [-4.317, 4.918, 16.063], [-2.08, 1.293, 16.26], [-0.007, 7.434, 17.848], [-1.963, 3.872, 17.889], [2.487, 5.531, 19.174], [0.029, 2.287, 19.522], [-2.061, 6.232, 20.539], [-1.976, 1.681, 21.736], [-4.717, 4.425, 21.349], [0.504, 4.505, 21.384]]}, "structure_relaxed_in_r2scan": {"lattice_angstrom": [[6.519, 3.764, 0.0], [-6.519, 3.764, 0.0], [3.036, 1.367, 40.365]], "species": ["In", "La", "La", "Se", "Se", "Se", "La", "La", "La", "Se", "Cd", "Cd", "Cd", "Se", "Se", "Se", "Cd", "Cd", "Cd", "Se", "Se", "Se", "Cd", "Cd", "Cd", "Se", "Se", "Se", "Cd", "Cd", "Cd", "Se", "Se", "Se", "Cd", "Cd", "Cd", "Se", "Se", "Se", "Cd", "Cd", "Cd", "Se", "Se", "Se", "Cd", "Cd", "Cd", "Se", "La", "La", "La", "Se", "Se", "Se", "La", "La", "In", "Se", "In", "La", "La", "La"], "cartesian_positions_angstrom": [[-0.979, 4.663, -16.52], [2.107, 1.177, -15.958], [4.245, 5.104, -15.753], [-4.001, 2.754, -13.822], [-0.109, 1.295, -13.791], [3.368, 2.936, -13.779], [-0.308, 5.636, -13.502], [-2.306, 1.264, -11.67], [2.103, 1.24, -11.682], [-1.64, 4.08, -11.407], [-0.119, 7.103, -9.889], [1.912, 3.817, -9.711], [-2.211, 3.741, -8.726], [1.972, 1.161, -8.54], [-2.223, 1.117, -8.53], [0.011, 4.995, -8.286], [2.173, 1.255, -5.757], [-2.173, 1.255, -5.757], [0.0, 5.018, -5.757], [-2.173, 3.764, -4.877], [0.0, 0.0, -4.877], [2.173, 3.764, -4.877], [-2.173, 3.764, -2.212], [0.0, 0.0, -2.212], [2.173, 3.764, -2.212], [2.173, 1.255, -1.332], [-2.173, 1.255, -1.332], [0.0, 5.018, -1.332], [2.173, 1.255, 1.332], [-2.173, 1.255, 1.332], [0.0, 5.018, 1.332], [-2.173, 3.764, 2.212], [0.0, 0.0, 2.212], [2.173, 3.764, 2.212], [-2.173, 3.764, 4.877], [0.0, 0.0, 4.877], [2.173, 3.764, 4.877], [2.173, 1.255, 5.757], [-2.173, 1.255, 5.757], [0.0, 5.018, 5.757], [2.168, 1.251, 8.407], [-2.177, 1.253, 8.458], [-0.007, 5.022, 8.407], [2.15, 3.753, 9.3], [-2.178, 3.779, 9.296], [0.01, 7.516, 9.305], [1.868, 3.553, 11.964], [-6.173, 3.516, 11.97], [-2.256, 4.164, 11.961], [-2.139, 1.267, 12.479], [-0.079, 2.462, 14.362], [4.258, 2.626, 14.355], [2.316, 6.224, 14.373], [-0.025, 5.041, 15.917], [-4.356, 4.945, 16.059], [-2.154, 1.24, 16.245], [-0.071, 7.45, 17.827], [-1.975, 3.874, 17.897], [2.465, 5.668, 19.164], [0.104, 2.311, 19.476], [-1.972, 6.152, 20.71], [-1.971, 1.728, 21.7], [-4.708, 4.401, 21.319], [0.692, 4.46, 21.388]]}}, {"contact_face": "(100)", "contact_strains_percent": [4.9, 0.9], "area_angstrom2": 81.8, "formula": "Cd35In9La32Se43", "electron_barrier_eV": -0.73, "hole_barrier_eV": 2.14, "interface_energy_J_per_m2": -2.68, "rough_electron_barrier_at_the_opposite_face_eV": null, "depth_of_the_deepest_atom_whose_bonding_differs_from_the_bulks_angstrom": 3.7, "k_mesh": [4, 4, 1], "largest_force_eV_per_angstrom": 0.068, "relaxation_settled": true, "thickest_mixed_layer_angstrom": 5.6, "contact_atoms": 41, "contact_atoms_over_3.6_angstrom_from_the_semiconductors": 19, "structure_from_the_learned_potential": {"lattice_angstrom": [[6.519, 3.764, 0.0], [-8.692, 7.528, 0.0], [6.938, -1.669, 44.195]], "species": ["In", "In", "In", "La", "La", "La", "La", "Se", "Se", "La", "La", "La", "Se", "Se", "La", "Se", "Se", "Se", "Cd", "Cd", "Cd", "Cd", "Cd", "Se", "Se", "Se", "Se", "Se", "Cd", "Cd", "Cd", "Cd", "Cd", "Se", "Se", "Se", "Se", "Se", "Cd", "Cd", "Cd", "Cd", "Cd", "Se", "Se", "Se", "Se", "Se", "Cd", "Cd", "Cd", "Cd", "Cd", "Se", "Se", "Se", "Se", "Se", "Cd", "Cd", "Cd", "Cd", "Cd", "Se", "Se", "Se", "Se", "Se", "Cd", "Cd", "Cd", "Cd", "Cd", "Se", "Se", "Se", "Se", "Se", "La", "Cd", "La", "Cd", "La", "Se", "Se", "Cd", "Se", "La", "Se", "La", "Se", "La", "Cd", "La", "La", "Cd", "Se", "La", "In", "In", "In", "La", "La", "La", "La", "La", "La", "La", "In", "La", "In", "La", "In", "La", "La", "La", "La", "La", "La"], "cartesian_positions_angstrom": [[-3.377, 5.301, -17.076], [2.024, 3.854, -16.837], [-2.079, 10.62, -16.643], [-1.86, 2.281, -16.9], [-4.728, 8.538, -16.762], [-0.205, 6.03, -15.971], [0.993, 1.721, -14.235], [-1.278, 3.7, -14.224], [-5.06, 7.985, -13.945], [-4.023, 5.031, -13.665], [3.72, 4.667, -13.533], [-2.259, 8.859, -13.482], [6.111, 3.835, -12.098], [0.139, 8.49, -11.97], [0.009, 5.481, -11.844], [1.861, 3.167, -11.862], [2.891, 6.594, -11.617], [-2.767, 6.577, -11.572], [0.03, 0.111, -9.438], [-2.391, 3.667, -9.329], [2.239, 3.686, -9.236], [-0.058, 7.838, -9.275], [-4.196, 7.488, -9.405], [2.262, 1.156, -8.496], [-4.361, 5.072, -8.354], [-2.236, 8.947, -8.416], [4.362, 4.987, -8.407], [-0.085, 5.084, -8.755], [2.173, 1.255, -5.757], [-4.346, 5.018, -5.757], [-2.173, 8.782, -5.757], [4.346, 5.018, -5.757], [0.0, 5.018, -5.757], [-4.346, 7.528, -4.877], [-2.173, 3.764, -4.877], [0.0, 7.528, -4.877], [0.0, 0.0, -4.877], [2.173, 3.764, -4.877], [-4.346, 7.528, -2.212], [-2.173, 3.764, -2.212], [0.0, 7.528, -2.212], [0.0, 0.0, -2.212], [2.173, 3.764, -2.212], [2.173, 1.255, -1.332], [-4.346, 5.018, -1.332], [-2.173, 8.782, -1.332], [4.346, 5.018, -1.332], [0.0, 5.018, -1.332], [2.173, 1.255, 1.332], [-4.346, 5.018, 1.332], [-2.173, 8.782, 1.332], [4.346, 5.018, 1.332], [0.0, 5.018, 1.332], [-4.346, 7.528, 2.212], [-2.173, 3.764, 2.212], [0.0, 7.528, 2.212], [0.0, 0.0, 2.212], [2.173, 3.764, 2.212], [-4.346, 7.528, 4.877], [-2.173, 3.764, 4.877], [0.0, 7.528, 4.877], [0.0, 0.0, 4.877], [2.173, 3.764, 4.877], [2.173, 1.255, 5.757], [-4.346, 5.018, 5.757], [-2.173, 8.782, 5.757], [4.346, 5.018, 5.757], [0.0, 5.018, 5.757], [2.229, 1.256, 8.327], [-4.269, 5.117, 8.345], [-2.072, 8.765, 8.349], [4.285, 5.04, 8.375], [-0.057, 4.788, 8.375], [0.127, 7.399, 9.203], [-2.29, 3.75, 9.439], [-4.267, 7.691, 9.45], [6.515, 3.799, 9.384], [2.19, 3.648, 9.612], [1.989, 6.444, 11.507], [-0.317, 9.14, 11.423], [-3.688, 9.824, 11.752], [-3.916, 6.094, 11.865], [0.971, 1.419, 12.033], [4.589, 5.359, 12.356], [0.893, 4.149, 13.042], [-1.884, 7.561, 13.371], [-5.544, 8.86, 14.168], [-1.701, 4.469, 14.286], [2.13, 7.114, 14.498], [-5.95, 5.846, 14.347], [-2.362, 10.632, 14.413], [3.384, 4.311, 14.87], [-0.581, 7.095, 16.009], [1.067, 1.154, 16.459], [-3.409, 8.469, 16.498], [0.67, 4.43, 17.156], [-1.492, 2.536, 16.526], [2.264, 7.183, 17.525], [-6.482, 5.911, 17.774], [-1.829, 5.632, 18.056], [3.265, 3.293, 18.041], [-6.228, 8.298, 20.181], [-4.044, 5.897, 20.348], [-0.58, 7.562, 20.379], [1.302, 4.406, 20.44], [-1.617, 2.422, 19.545], [-2.866, 10.141, 20.105], [-3.406, 8.123, 22.993], [-6.674, 6.123, 22.645], [2.245, 6.636, 22.573], [-1.359, 4.958, 22.576], [-0.2, 1.754, 22.449], [3.528, 3.501, 22.66], [-6.236, 8.617, 25.079], [-4.037, 5.473, 24.641], [-0.683, 7.351, 25.14], [0.992, 4.149, 25.131], [-1.793, 2.481, 25.469], [-2.538, 10.641, 24.869]]}, "structure_relaxed_in_r2scan": {"lattice_angstrom": [[6.519, 3.764, 0.0], [-8.692, 7.528, 0.0], [6.833, -1.549, 44.386]], "species": ["In", "In", "In", "La", "La", "La", "La", "Se", "Se", "La", "La", "La", "Se", "Se", "La", "Se", "Se", "Se", "Cd", "Cd", "Cd", "Cd", "Cd", "Se", "Se", "Se", "Se", "Se", "Cd", "Cd", "Cd", "Cd", "Cd", "Se", "Se", "Se", "Se", "Se", "Cd", "Cd", "Cd", "Cd", "Cd", "Se", "Se", "Se", "Se", "Se", "Cd", "Cd", "Cd", "Cd", "Cd", "Se", "Se", "Se", "Se", "Se", "Cd", "Cd", "Cd", "Cd", "Cd", "Se", "Se", "Se", "Se", "Se", "Cd", "Cd", "Cd", "Cd", "Cd", "Se", "Se", "Se", "Se", "Se", "La", "Cd", "La", "Cd", "La", "Se", "Se", "Cd", "Se", "La", "Se", "La", "Se", "La", "Cd", "La", "La", "Cd", "Se", "La", "In", "In", "In", "La", "La", "La", "La", "La", "La", "La", "In", "La", "In", "La", "In", "La", "La", "La", "La", "La", "La"], "cartesian_positions_angstrom": [[-3.342, 5.168, -17.045], [2.033, 3.751, -16.821], [-1.931, 10.409, -16.637], [-1.668, 2.115, -16.823], [-5.002, 8.256, -16.68], [-0.065, 6.116, -16.003], [0.919, 1.719, -14.121], [-1.293, 3.783, -14.261], [-5.017, 8.175, -13.791], [-4.11, 4.998, -13.642], [3.664, 4.521, -13.582], [-2.162, 8.805, -13.469], [6.058, 3.788, -12.057], [0.147, 8.632, -11.727], [0.048, 5.576, -11.959], [1.765, 3.157, -11.769], [2.938, 6.546, -11.669], [-2.753, 6.525, -11.534], [0.03, 0.118, -9.435], [-2.383, 3.722, -9.433], [2.223, 3.752, -9.207], [-0.105, 7.79, -9.177], [-4.231, 7.464, -9.418], [2.259, 1.186, -8.468], [-4.366, 5.053, -8.329], [-2.29, 8.955, -8.375], [4.371, 5.039, -8.393], [-0.103, 5.092, -8.667], [2.173, 1.255, -5.757], [-4.346, 5.018, -5.757], [-2.173, 8.782, -5.757], [4.346, 5.018, -5.757], [0.0, 5.018, -5.757], [-4.346, 7.528, -4.877], [-2.173, 3.764, -4.877], [0.0, 7.528, -4.877], [0.0, 0.0, -4.877], [2.173, 3.764, -4.877], [-4.346, 7.528, -2.212], [-2.173, 3.764, -2.212], [0.0, 7.528, -2.212], [0.0, 0.0, -2.212], [2.173, 3.764, -2.212], [2.173, 1.255, -1.332], [-4.346, 5.018, -1.332], [-2.173, 8.782, -1.332], [4.346, 5.018, -1.332], [0.0, 5.018, -1.332], [2.173, 1.255, 1.332], [-4.346, 5.018, 1.332], [-2.173, 8.782, 1.332], [4.346, 5.018, 1.332], [0.0, 5.018, 1.332], [-4.346, 7.528, 2.212], [-2.173, 3.764, 2.212], [0.0, 7.528, 2.212], [0.0, 0.0, 2.212], [2.173, 3.764, 2.212], [-4.346, 7.528, 4.877], [-2.173, 3.764, 4.877], [0.0, 7.528, 4.877], [0.0, 0.0, 4.877], [2.173, 3.764, 4.877], [2.173, 1.255, 5.757], [-4.346, 5.018, 5.757], [-2.173, 8.782, 5.757], [4.346, 5.018, 5.757], [0.0, 5.018, 5.757], [2.234, 1.294, 8.374], [-4.232, 5.149, 8.384], [-2.034, 8.803, 8.387], [4.349, 5.107, 8.414], [0.003, 4.821, 8.42], [0.152, 7.439, 9.181], [-2.249, 3.805, 9.475], [-4.24, 7.715, 9.405], [6.538, 3.798, 9.404], [2.266, 3.729, 9.509], [1.989, 6.466, 11.504], [-0.366, 9.066, 11.477], [-3.852, 9.86, 11.784], [-4.076, 6.177, 11.882], [0.971, 1.168, 12.17], [4.595, 5.371, 12.393], [0.989, 4.034, 12.874], [-1.936, 7.465, 13.323], [-5.601, 8.792, 14.358], [-1.576, 4.318, 14.196], [2.151, 7.115, 14.419], [-6.028, 5.787, 14.428], [-2.436, 10.59, 14.45], [3.289, 4.264, 14.854], [-0.657, 6.937, 15.939], [0.966, 1.042, 16.609], [-3.414, 8.447, 16.599], [0.631, 4.365, 17.117], [-1.567, 2.523, 16.599], [2.172, 7.11, 17.442], [-6.645, 5.795, 17.923], [-1.907, 5.586, 18.058], [3.323, 3.305, 18.082], [-6.209, 8.468, 20.288], [-4.142, 5.683, 20.31], [-0.678, 7.409, 20.464], [1.332, 4.448, 20.477], [-1.703, 2.485, 19.656], [-2.812, 10.195, 20.2], [-3.384, 8.036, 23.02], [-6.653, 6.108, 22.749], [1.971, 6.642, 22.824], [-1.46, 4.836, 22.736], [-0.06, 1.703, 22.54], [3.552, 3.543, 22.78], [-6.232, 8.67, 25.212], [-3.945, 5.619, 25.057], [-0.649, 7.386, 25.279], [0.831, 3.942, 25.381], [-1.981, 2.445, 25.528], [-2.623, 10.63, 25.08]]}}], "notes_on_the_results": {"why_null": "Values of rough_electron_barrier_at_the_opposite_face_eV that aren't known to be sound are left out.", "notes": ["in cells 1 and 2 the two interfaces together are rich in the semiconductor's anions, as the search could choose among a face's endings and add atoms; a real contact with fewer to draw on could have another barrier", "at electron barriers under 0.16 eV the Fermi level is inside r²SCAN's own conduction band, whose electrons may hold the barrier up", "in all of its cells the two crystals have mixed, so the interface isn't abrupt: the barrier there is that of the mixed layer found, and not of the contact's own crystal and face, and the interface energy includes the heat of that reaction, as far as this thin cell and short search let it go", "the search could add or remove atoms at the chemical potentials given, as if from a reservoir, and the interface energy includes what that gained; had the two crystals been their only source, with pure elements left over, the same cells would give −2.17 J/m², or less if those elements reacted in turn", "in cell 1 the thin contact has sheared, changed its structure or lost its order, as most atoms in its middle have left its crystal's sites, and the interface energy includes what that gained", "the calculated gap is 0.2 to 0.4 eV narrower than the measured one"]}, "run_times": ["structure search with the learned potential PET-MAD, 2 runs (64 to 119 atoms): 332 to 722 s each on 16 vCPUs (AMD EPYC).", "r²SCAN relaxation in our DFT code, 2 runs (64 to 119 atoms): 288 to 699 s each on 16 vCPUs (AMD EPYC, Intel Xeon).", "r²SCAN single point in our DFT code (64 atoms): 746 s on 16 vCPUs (Intel Xeon).", "r²SCAN single point in our DFT code (119 atoms): 203 s on 60 vCPUs (AMD EPYC).", "structure search with the learned potential PET-MAD (66 atoms): 402 s on 16 vCPUs (Intel Xeon)."]}